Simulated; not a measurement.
{"formula": "BaBi2O4", "space_group": "C2/m", "property": "Bader charges", "method": {"name": "r²SCAN+rVV10, with Bader's analysis of the density", "program": "our DFT code", "known_error": "In our tests on over 100 crystals, our DFT code's and VASP's mean charges of an element differed by 0.01 e in the median, and by about 0.3 e at most, in perchlorates, where our DFT code's match a calculation with all the electrons."}, "notes": ["Sites are numbered by element in the order of the structure's list, and are given only where an element's atoms differ by 0.05 e or more.", "A Bader charge is not an oxidation state: in a salt it's usually smaller, and in an alloy it also counts how the atoms share the space.", "Our own script averages the atoms' charges, and gives any maximum of the density on a bond between two like atoms of a non-metal or metalloid to those atoms.", "The values leave out spin–orbit coupling.", "The remaining notes are on the crystal's structure and ground state.", "Without spin–orbit coupling, a wide gap in r²SCAN+rVV10 of an oxide of Bi is typically within about 10% of the measured edge of absorption.", "With spin–orbit coupling a gap in r²SCAN+rVV10 is usually too narrow, so it needn't be nearer the real one than the gap without."], "caution": "The crystal's structure or ground state is in some doubt; see the notes after the results.", "structure": {"cell": {"a": 19.615, "b": 4.425, "c": 6.076, "beta": 91.65}, "sites": [["Ba", "4i", 0.232, 0, 0.2672], ["Bi", "4i", 0.0993, 0, 0.8142], ["Bi", "4i", 0.4296, 0, 0.736], ["O", "4i", 0.0843, 0, 0.165], ["O", "4i", 0.2022, 0, 0.8403], ["O", "4i", 0.3367, 0, 0.5785], ["O", "4i", 0.4033, 0, 0.0739]], "relaxed_in": "r²SCAN+rVV10", "starting_structure": "a calculated one, made by putting other elements into a structure from the Materials Project or the Crystallography Open Database and relaxing it with the learned potential PET-OMat"}, "values": {"mean_charges_e": {"Ba": 1.6, "Bi": 1.75, "O": -1.27}, "charges_of_unlike_sites_e": {"O1": -1.27, "O2": -1.29, "O3": -1.3, "O4": -1.24}, "mean_basin_volumes_Å3": {"Ba": 23.2, "Bi": 23.6, "O": 15.4}}, "ground_state": {"method": "r²SCAN+rVV10", "program": "our DFT code", "energy_above_hull_meV_per_atom": 0, "magnetic_order": "none"}, "notes_on_the_results": {"notes": ["The remaining notes are on the crystal's structure and ground state.", "The crystal's relaxation moved far from the starting structure."]}, "run_times": {"this_property": ["Our DFT code, r²SCAN+rVV10 single point with Bader charges (14 atoms, 144 k-points): 9 s on 16 vCPUs (AMD EPYC)."]}}